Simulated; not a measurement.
{"formula": "TiW", "space_group": "P2_1/m", "property": "Bader charges", "method": {"name": "r²SCAN, with Bader's analysis of the density", "program": "our DFT code", "known_error": "In our tests on over 100 crystals, our DFT code's and VASP's mean charges of an element differed by 0.01 e in the median, and by about 0.3 e at most, in perchlorates, where our DFT code's match a calculation with all the electrons."}, "notes": ["Sites are numbered by element in the order of the structure's list, and are given only where an element's atoms differ by 0.05 e or more.", "A Bader charge is not an oxidation state: in a salt it's usually smaller, and in an alloy it also counts how the atoms share the space.", "Our own script averages the atoms' charges, and gives any maximum of the density on a bond between two like atoms of a non-metal or metalloid to those atoms.", "Electrons between the atoms, as in an electride, count as an atom's unless the density has a maximum there.", "The values leave out spin–orbit coupling."], "structure": {"cell": {"a": 6.361, "b": 4.499, "c": 6.935, "beta": 102.81}, "sites": [["Ti", "2e", 0.1194, 0.25, 0.0136], ["Ti", "2e", 0.2931, 0.25, 0.6654], ["Ti", "2e", 0.6348, 0.25, 0.0147], ["W", "2e", 0.4566, 0.25, 0.3341], ["W", "2e", 0.7888, 0.25, 0.6588], ["W", "2e", 0.9601, 0.25, 0.3371]], "relaxed_in": "r²SCAN", "starting_structure": "a calculated one from the Open Quantum Materials Database"}, "values": {"mean_charges_e": {"Ti": 0.94, "W": -0.94}, "charges_of_unlike_sites_e": {"Ti1": 0.87, "Ti2": 1.11, "Ti3": 0.83, "W1": -1.08, "W2": -0.67, "W3": -1.06}, "mean_basin_volumes_Å3": {"Ti": 11.6, "W": 20.7}}, "ground_state": {"method": "r²SCAN", "program": "our DFT code", "energy_above_hull_meV_per_atom": 79, "magnetic_order": "none"}, "notes_on_the_results": {"notes": ["The remaining notes are on the crystal's structure and ground state.", "Another structure of this formula, one from OQMD in space group Cmmm, lies 33 meV per atom below the crystal."]}, "run_times": {"this_property": ["Our DFT code, r²SCAN single point with Bader charges (12 atoms, 448 k-points): 29 s on 16 vCPUs (AMD EPYC)."]}}